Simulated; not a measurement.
{"formula": "Ba5CaAu4", "space_group": "C2/m", "property": "Bader charges", "method": {"name": "r²SCAN, with Bader's analysis of the density", "program": "our DFT code", "known_error": "In our tests on over 100 crystals, our DFT code's and VASP's mean charges of an element differed by 0.01 e in the median, and by about 0.3 e at most, in perchlorates, where our DFT code's match a calculation with all the electrons."}, "notes": ["Sites are numbered by element in the order of the structure's list, and are given only where an element's atoms differ by 0.05 e or more.", "A Bader charge is not an oxidation state: in a salt it's usually smaller, and in an alloy it also counts how the atoms share the space.", "Our own script averages the atoms' charges, and gives any maximum of the density on a bond between two like atoms of a non-metal or metalloid to those atoms.", "Electrons between the atoms, as in an electride, count as an atom's unless the density has a maximum there.", "The values leave out spin–orbit coupling."], "structure": {"cell": {"a": 20.142, "b": 4.647, "c": 9.174, "beta": 103.82}, "sites": [["Ba", "2a", 0, 0, 0], ["Ba", "4i", 0.3332, 0, 0.6548], ["Ba", "4i", 0.339, 0, 0.1765], ["Ca", "2c", 0, 0, 0.5], ["Au", "4i", 0.1609, 0, 0.585], ["Au", "4i", 0.4982, 0, 0.7314]], "relaxed_in": "r²SCAN", "starting_structure": "a calculated one from the Alexandria database"}, "values": {"mean_charges_e": {"Ba": 0.91, "Ca": 1.43, "Au": -1.49}, "charges_of_unlike_sites_e": {"Ba1": 0.83, "Ba2": 1.02, "Ba3": 0.83}, "mean_basin_volumes_Å3": {"Ba": 43.7, "Ca": 16.0, "Au": 45.5}}, "ground_state": {"method": "r²SCAN", "program": "our DFT code", "energy_above_hull_meV_per_atom": 57, "magnetic_order": "none"}, "run_times": {"this_property": ["Our DFT code, r²SCAN single point with Bader charges (10 atoms, 240 k-points): 18 s on 16 vCPUs (AMD EPYC)."]}}